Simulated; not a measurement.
{"material": "amorphous Ta₃₇Si₃₅Zr₂₈ oxide", "family": "amorphous high-κ oxides", "design": {"base": "Zr", "second": "Si", "second_percent": 35, "third": "Ta", "third_percent": 37, "fourth": null, "fourth_percent": 0, "nitrogen": 0}, "nominal_atomic_percent": {"O": 68.6, "Si": 10.99, "Ta": 11.62, "Zr": 8.79}, "method": "One cell of this glass, which learned potentials quenched from the melt and DFT then relaxed. One cell's values scatter about the glass's. Springs kept the hot anions from pairing. So fast a quench leaves more disorder than a real glass has, and the composition may really crystallise or unmix. VASP then calculated the cells in r²SCAN+rVV10 at one k-point, without spin. A cell counts as relaxed if no force is over 0.15 eV/Å. A learned potential proposes how the ions follow a strain or a field, and directions in which it slides are pinned. That can leave one cell's modulus a fifth too high. The moduli are Voigt's averages, an upper bound. Neighbours are counted within 1.32 times the cation's usual distance to its three nearest anions, and their means are over the cations. The mean bond length averages each kind of bond's median. The formation energy is from the elements' crystals and molecules, whose runs had their own cutoff and k-meshes, with no correction. The electrons' responses are plain r²SCAN's. The spectrum is of independent electrons on a finer mesh, with the empty bands raised by HSE06's shift. Tauc's line is fitted where α is 30,000 to 200,000 per cm, and no gap is given where it ends well below the cells' lowest transitions. The index is at 633 nm, from ε∞ in a finite field, with that spectrum's dispersion.", "check_against_measurements": {"summary": "Against measurements on dense films and bulk glasses of oxides and oxynitrides, this method's mean error, and its root-mean-square error in a change, were: density 1% low and 5% (45 cases); Young's modulus 18% low and 21% (29 cases); index 1% high and 3% (34 cases); dielectric constant κ 3% low and 37% (76 cases); Tauc gap 13% low and 23% (31 cases, and 1 with no value). Over amorphous materials of all sorts, they were 1% high and 2% for 50 bond lengths, and 1% high and 13% for 53 coordination numbers. No formation energy or thermal conductivity was compared.", "properties": {"density": {"bar": "met", "least_change_taken_as_resolved": "12%"}, "Young's modulus": {"bar": "missed, with an error in a change of 21% (23% among films), against a bar of 11% and 64% for predicting no change", "least_change_taken_as_resolved": "26%"}, "refractive index": {"bar": "missed, with an error in a change of 4.1% among films, against a bar of 3.5% and 19% for predicting no change", "least_change_taken_as_resolved": "7%"}, "dielectric constant κ": {"bar": "missed, with an error in a change of 37% (45% among films), against a bar of 15% and 90% for predicting no change", "least_change_taken_as_resolved": "57%"}, "Tauc gap": {"bar": "missed, with an error in a change of 23%, against a bar of 9% and 39% for predicting no change", "least_change_taken_as_resolved": "26%"}, "mean bond length": {"bar": "missed, with an error in a change of 2.7% among films, against a bar of 2% and 22% for predicting no change", "least_change_taken_as_resolved": "4%"}, "mean coordination number": {"bar": "missed, with an error in a change of 13% (15% among films), against a bar of 10% and 69% for predicting no change", "least_change_taken_as_resolved": "17%"}}}, "atoms_in_the_cell": {"O": 70, "Si": 11, "Ta": 12, "Zr": 9}, "density_g_per_cm3": 5.052, "youngs_modulus_gpa": 71.375, "mean_coordination": 5.031, "mean_bond_length_angstrom": 1.906, "formation_energy_ev_per_atom": -3.131, "static_dielectric_constant": 11.417, "refractive_index": 1.869, "tauc_gap_ev": 4.885, "bulk_modulus_gpa": 48.654, "shear_modulus_gpa": 28.425, "electronic_dielectric_constant": 3.385, "hse06_gap_between_levels_at_gamma_ev": 4.885, "failures": [], "structure_from_the_learned_potential": {"cubic_cell_side_angstrom": 11.382, "positions_angstrom": {"O": [[9.533, 6.08, 1.229], [1.217, 11.365, 6.127], [2.892, 9.292, 3.291], [4.123, 1.308, 2.882], [5.409, 9.922, 2.868], [5.993, 7.911, 1.233], [0.407, 4.681, 8.172], [11.37, 6.909, 3.116], [7.977, 9.564, 1.638], [8.805, 4.791, 4.055], [2.683, 3.201, 3.807], [8.399, 11.163, 9.361], [0.442, 5.037, 10.926], [9.912, 1.838, 2.772], [1.336, 11.134, 0.411], [4.758, 4.172, 2.315], [7.436, 6.704, 8.352], [9.711, 8.117, 5.396], [1.58, 0.905, 8.538], [9.449, 5.897, 9.804], [8.482, 8.991, 7.457], [1.55, 8.207, 7.449], [6.228, 1.833, 9.842], [8.216, 2.225, 4.875], [3.626, 11.001, 5.129], [5.007, 6.691, 6.951], [5.991, 9.511, 6.579], [6.263, 3.787, 0.251], [0.576, 9.336, 4.633], [4.392, 4.186, 7.857], [4.394, 6.652, 2.959], [10.59, 9.697, 2.327], [2.644, 5.71, 6.557], [2.254, 2.353, 1.3], [7.332, 4.311, 9.356], [5.314, 0.369, 0.575], [11.235, 10.301, 9.578], [7.341, 0.972, 2.311], [4.004, 6.066, 0.005], [10.286, 1.045, 7.94], [5.237, 10.666, 9.602], [7.131, 6.016, 2.396], [3.31, 8.595, 0.804], [10.881, 2.374, 5.56], [2.264, 3.44, 9.703], [6.15, 0.433, 4.683], [0.294, 6.016, 5.524], [7.252, 6.706, 5.089], [2.11, 5.762, 3.577], [9.899, 11.339, 0.389], [4.846, 1.247, 7.325], [4.688, 4.72, 5.287], [10.699, 9.852, 7.135], [7.721, 0.33, 6.627], [2.097, 2.716, 6.749], [0.719, 7.808, 11.195], [3.736, 1.359, 10.063], [1.644, 0.724, 3.332], [9.508, 8.259, 11.374], [2.011, 6.144, 9.196], [7.238, 6.433, 11.059], [11.311, 4.221, 3.573], [8.766, 7.568, 3.143], [0.04, 2.184, 10.506], [2.558, 9.649, 9.729], [4.48, 8.138, 9.338], [10.582, 7.167, 7.706], [3.643, 10.215, 7.57], [8.77, 11.027, 4.289], [8.511, 2.5, 10.818]], "Si": [[4.203, 5.336, 6.745], [7.761, 0.694, 5.006], [7.824, 5.843, 9.63], [2.624, 1.959, 2.791], [9.941, 8.399, 6.961], [5.192, 0.71, 10.372], [1.261, 4.693, 9.569], [0.576, 5.621, 3.977], [7.989, 6.154, 3.769], [7.072, 3.118, 10.435], [4.075, 9.662, 9.054]], "Ta": [[4.398, 8.381, 2.233], [0.64, 1.587, 6.889], [9.816, 3.081, 4.105], [10.556, 6.481, 11.188], [10.55, 8.429, 3.725], [0.996, 6.368, 7.277], [2.0, 10.543, 4.296], [9.03, 10.917, 7.718], [8.015, 7.732, 1.223], [5.049, 11.09, 6.309], [5.624, 0.32, 2.432], [3.742, 4.814, 3.683]], "Zr": [[3.47, 2.495, 8.225], [5.628, 5.512, 1.002], [6.706, 7.599, 6.783], [1.8, 1.486, 10.954], [9.805, 1.196, 10.208], [1.302, 10.11, 8.119], [2.958, 7.457, 10.507], [9.058, 11.276, 2.238], [11.349, 9.76, 0.088]]}}, "structure_relaxed_by_dft": {"cubic_cell_side_angstrom": 11.327, "positions_angstrom": {"O": [[9.457, 6.066, 1.235], [1.168, 0.027, 6.093], [2.848, 9.253, 3.249], [4.084, 1.272, 2.82], [5.392, 9.829, 2.901], [5.949, 7.88, 1.166], [0.402, 4.578, 8.137], [11.319, 6.911, 3.075], [7.947, 9.545, 1.629], [8.77, 4.812, 4.034], [2.689, 3.172, 3.839], [8.353, 11.102, 9.343], [0.445, 4.999, 10.904], [9.893, 1.839, 2.752], [1.383, 11.078, 0.47], [4.742, 4.147, 2.316], [7.421, 6.618, 8.268], [9.628, 8.045, 5.398], [1.594, 0.939, 8.495], [9.419, 5.808, 9.75], [8.42, 8.938, 7.457], [1.54, 8.147, 7.455], [6.237, 1.771, 9.793], [8.177, 2.244, 4.848], [3.591, 10.984, 5.078], [4.952, 6.705, 6.92], [5.955, 9.476, 6.527], [6.182, 3.742, 0.225], [0.575, 9.25, 4.68], [4.394, 4.197, 7.875], [4.4, 6.631, 2.971], [10.577, 9.684, 2.335], [2.63, 5.651, 6.493], [2.224, 2.39, 1.301], [7.325, 4.226, 9.288], [5.327, 0.279, 0.57], [11.202, 10.297, 9.543], [7.314, 0.994, 2.304], [3.916, 6.029, 0.036], [10.223, 1.053, 7.9], [5.247, 10.576, 9.513], [7.087, 6.004, 2.35], [3.281, 8.612, 0.765], [10.839, 2.44, 5.54], [2.292, 3.412, 9.695], [6.116, 0.445, 4.625], [0.283, 5.993, 5.484], [7.157, 6.693, 5.029], [2.121, 5.744, 3.539], [9.884, 11.283, 0.387], [4.854, 1.25, 7.303], [4.725, 4.679, 5.296], [10.634, 9.794, 7.123], [7.639, 0.343, 6.605], [2.143, 2.732, 6.703], [0.723, 7.774, 11.13], [3.74, 1.31, 10.027], [1.591, 0.745, 3.321], [9.441, 8.207, 11.272], [1.979, 6.082, 9.139], [7.186, 6.364, 10.971], [11.265, 4.225, 3.499], [8.706, 7.566, 3.12], [0.06, 2.181, 10.445], [2.547, 9.635, 9.673], [4.433, 8.069, 9.268], [10.526, 7.105, 7.708], [3.606, 10.174, 7.505], [8.743, 10.975, 4.292], [8.482, 2.475, 10.841]], "Si": [[4.197, 5.314, 6.727], [7.724, 0.713, 4.984], [7.797, 5.763, 9.557], [2.599, 1.96, 2.787], [9.877, 8.337, 6.959], [5.198, 0.652, 10.324], [1.246, 4.631, 9.546], [0.584, 5.62, 3.933], [7.933, 6.152, 3.729], [7.046, 3.067, 10.397], [4.053, 9.601, 8.98]], "Ta": [[4.355, 8.345, 2.208], [0.644, 1.649, 6.872], [9.775, 3.103, 4.067], [10.495, 6.446, 11.14], [10.476, 8.408, 3.732], [0.989, 6.306, 7.253], [1.956, 10.499, 4.275], [8.965, 10.868, 7.687], [7.952, 7.709, 1.188], [5.025, 11.059, 6.258], [5.61, 0.292, 2.444], [3.749, 4.789, 3.701]], "Zr": [[3.48, 2.487, 8.199], [5.576, 5.477, 0.977], [6.67, 7.572, 6.738], [1.821, 1.482, 10.917], [9.768, 1.195, 10.152], [1.294, 10.08, 8.057], [2.903, 7.431, 10.458], [9.033, 11.257, 2.224], [0.012, 9.733, 0.111]]}}, "run_times": ["melt and quench on the learned potential PET-MAD-S 1.6 (with VASP's single points, to correct its pressure), 6 runs (102 atoms): 6,924 to 9,572 s each on 4 vCPUs (AMD EPYC).", "r²SCAN+rVV10 relaxation in VASP, 6 runs (102 atoms): 489 to 3,442 s each on 16 vCPUs (AMD EPYC, Intel Xeon).", "r²SCAN response to a field in VASP, 4 runs (102 atoms): 1,768 to 2,749 s each on 16 vCPUs (AMD EPYC).", "r²SCAN+rVV10 force constants in VASP, 4 runs (102 atoms): 648 to 888 s each on 16 vCPUs (AMD EPYC).", "r²SCAN+rVV10 elastic constants in VASP, 5 runs (102 atoms): 842 to 1,259 s each on 16 vCPUs (AMD EPYC, Intel Xeon).", "HSE06 levels in VASP, 4 runs (102 atoms): 282 to 331 s each on 16 vCPUs (AMD EPYC).", "r²SCAN optical spectrum in VASP, 4 runs (102 atoms): 695 to 984 s each on 16 vCPUs (AMD EPYC).", "r²SCAN+rVV10 elastic constants in VASP, with no result: 1,198 s on 16 vCPUs (AMD EPYC).", "r²SCAN response to a field in VASP (again, by damped steps, as the Born charges had missed their sum rule) (102 atoms): 3,626 s on 16 vCPUs (AMD EPYC)."]}